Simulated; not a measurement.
{"formula": "NbO(AsO4)", "space_group": "P4/n", "property": "point defect", "of": {"defect": "Si on As's site"}, "method": {"name": "r²SCAN supercell at one k-point, searched from several starting structures in PBEsol, corrected for its size, and set against HSE06's band edges", "program": "VASP 6.6.1, with our DFT code for the band edges and the permittivity, and pydefect 0.10.1 for the correction", "known_error": "Twenty-four acceptors' levels were 0.26 eV from measured ones on average, and mostly too deep, and localised holes were up to 0.8 eV too deep; formation energies were 0.5 eV off for Schottky and Frenkel pairs, nearly all in halides, and a like calculation of neutral oxygen vacancies was 0.8 eV off."}, "notes": ["Charges from +1 to −1 were calculated, in a supercell of 84 atoms whose images lie 10.1 Å apart. There, at one mean-value k-point, away from Γ, VASP relaxed nine defect structures with PBEsol, and then, with r²SCAN, the best at each charge that the defect held. A relaxation stops, often at its first step in the second functional, once it is predicted to gain under 4 meV more in the first or 8 meV in the second, and that gain is counted. One that runs out of steps may have up to 50 meV left. The size correction (after Kumagai and Oba) uses a static permittivity of 7.8 to 16.2 by axis.", "This Si has no valence electron left to give once the defect's charge is −1, so at +1 the further holes are on the host's atoms. Only the nearest neighbours are listed, so longer bonds may be left out. In such a compound of Nb, HSE06's gap may be too wide as well as too narrow, and the levels' depths err with it. The edges' error also passes into the formation energies of charged states, and of those with a shallow or localised carrier.", "The remaining notes are on the crystal's structure and ground state.", "In a wide-gap oxide of Ti, V, Nb, Ta, Mo or W, the gap in r²SCAN is typically 0 to 15% below the measured edge of absorption, by our tests."], "caution": "Some of these results are doubtful; see the notes after them.", "structure": {"origin_choice": 2, "cell": {"a": 6.569, "c": 4.083}, "sites": [["Nb", "2c", 0.25, 0.25, 0.2932], ["As", "2a", 0.25, 0.75, 0], ["O", "2c", 0.25, 0.25, 0.7257], ["O", "8g", 0.0464, 0.6974, 0.7675]], "relaxed_in": "r²SCAN", "starting_structure": "a calculated one, made by putting other elements into a structure from the Materials Project or the Crystallography Open Database and relaxing it with the learned potential PET-OMat"}, "values": {"host_band_gap_eV": 4.83, "stable_charges": [1, 0, -1], "transition_levels": [{"charges": "+1/0", "above_valence_band_eV": null, "below_conduction_band_eV": null}, {"charges": "0/-1", "above_valence_band_eV": 1.03, "below_conduction_band_eV": 3.8, "kind": "hole localised at the defect"}], "formation_energy_with_fermi_level_at_valence_band_top_eV": {"+1": 2.11, "0": 2.14, "-1": 3.17}, "formation_energy_with_fermi_level_in_mid_gap_eV": 0.75, "growth_for_these_energies": {"favours_the_defect": "most", "chemical_potentials_from_elements_at_0_K_eV": {"Si": -6.86, "As": -1.86}, "in_equilibrium_with": ["O₂ gas at 1000 K and 1 bar", "solid Nb₉O₂₁(AsO₄) from the Materials Project", "solid SiO₂ from the Materials Project"]}, "unpaired_electrons": {"+1": 0, "0": 1, "-1": 0}, "capture_of_a_carrier": {"charge_before": 0, "captures": "electron", "zero_phonon_line_eV": 3.8, "relaxation_energy_eV": 1.3, "mean_phonon_energy_meV": 66, "huang_rhys_factor": 19.8, "classical_barrier_to_nonradiative_capture_eV": 1.19, "emission_peak_if_radiative_eV": 2.5, "emission_width_at_300_K_eV": 0.75}}, "ground_state": {"method": "r²SCAN", "program": "our DFT code", "energy_above_hull_meV_per_atom": 0, "magnetic_order": "none"}, "notes_on_the_results": {"notes": ["Aligned by the mean electrostatic potential, HSE06's valence-band top lies 0.76 eV below r²SCAN's, and its conduction-band bottom 0.46 eV above r²SCAN's, whose gap is 3.61 eV with the supercell's settings. Unless it is said below, a deep level stays put while those edges move, so its depth changes by that edge's shift.", "The level (+1/0) isn't settled, since if the localised hole comes out too deep, it comes out too near the valence band. The crossing (+1/−1) doesn't depend on that, and lies 0.53 eV above the valence-band top. At the level (0/−1) the hole is localised on a single O (one with 1 Nb and 1 Si neighbours). Its energy is taken from the orbital that it empties, in the distorted cell with that orbital filled, since r²SCAN would spread it out, and moves with the valence-band top from r²SCAN to HSE06.", "At a charge of −1, it has 4 O at 1.63 Å, where As had 4 O at 1.68 Å. At a charge of +1, it has 4 O at 1.56 to 1.69 Å, where As had 4 O at 1.68 Å, and lies 0.4 Å off the site, and one O atom has moved 0.9 Å off its site, and two O have formed a bond of 1.58 Å. At a charge of 0 the defect has the localised hole. 70% of its orbital is on one O, with 10% on another O nearby. The first O's bond to Si, of 1.62 Å, lengthens by 0.05 Å, and its bond to Nb, of 1.93 Å, lengthens by 0.26 Å. The O moves 0.19 Å relative to those neighbours.", "At a charge of 0 the defect can capture an electron from the conduction-band bottom, which frees 3.80 eV. The atoms then move, by 2.6 amu^½ Å in mass-weighted distance, and give 1.30 eV to phonons, so the emission peaks at 2.50 eV. Of that relaxation, 0.33 eV is the correction for the cell's size, mostly for the ions' polarisation beyond it. The motion and its forces are only those within the cell. By the forces that set off that motion, the phonons' mean energy is 66 meV, and so the Huang–Rhys factor is 20. That makes the band 0.69 eV wide at half its height in the cold, and 0.75 eV at 300 K. The two states' parabolas cross 1.2 eV up, which is the classical barrier to capture without light. Any error in HSE06's gap passes into these energies. Stiff modes rule the phonons' mean energy, so the Huang–Rhys factor is a lower bound. The electron is taken from its band's edge, though by this method it first traps itself in this crystal, by 0.21 eV, which would lower the zero-phonon line by as much. In our tests in GaN, this method's emission peaks were 0.15 to 0.9 eV too low.", "By this method a hole also traps itself in the perfect crystal, by 0.60 eV, so no more than the rest of its depth binds it to the defect.", "These numbers aren't settled, and are only for information. Counted from the valence-band top, the runs put the level (+1/0) at 0.02 eV.", "O₂ is taken as no richer than at 1000 K and 1 bar, and all else is at 0 K. With the Fermi level less than 1.66 eV below the conduction-band bottom its energy is below zero, so it would form until it had pushed the Fermi level back."]}, "run_times": {"this_property": ["Our DFT code, r²SCAN single point (14 atoms, 48 k-points): 6 s on 4 vCPUs (AMD EPYC).", "Our DFT code, HSE06 single point with band energies (14 atoms, 45 k-points, bands at 2 k-points): 24 s on 16 vCPUs (Intel Xeon).", "Our DFT code, r²SCAN single point with band energies (14 atoms, 128 k-points, bands at 4 k-points): 11 s on 4 vCPUs (Intel Xeon).", "Our DFT code, r²SCAN DFPT Γ-point phonons, permittivity and Born charges with their ground state (14 atoms, 48 k-points, further k-points of its own for the field's response): 87 s on 4 vCPUs (AMD EPYC).", "pydefect, finite-size charge corrections, 12 runs: 2 to 4 s each on 4 vCPUs (Intel Xeon), summing to 34 s.", "Its runs, timed or not, include those on the perfect crystal, and any on an element, but not those behind its hull of competing phases."]}}